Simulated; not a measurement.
{"formula": "C13H17FO3S", "space_group": "P2_1", "property": "electric field gradients and quadrupole couplings", "method": {"name": "r²SCAN+rVV10", "program": "dft", "known_error": "In our tests on 74 crystals, 83 quadrupole couplings of various elements lay typically 10% from the measured ones, and within 25% four times in five, though small ones can be far off."}, "notes": ["The gradients are for atoms at rest. Vzz is the tensor's principal value of largest size. A coupling is the size of eQVzz/h, for the isotope's tabulated quadrupole moment Q (Stone, IAEA, INDC(NDS)-0833, 2021). A site's number counts its element's sites in the structure's order.", "Our tests had no ²H. Where water or a CH₃, NH₃ or NH₄ group turns, a measured coupling is an average, and can be far smaller.", "The remaining notes are on the crystal's structure and ground state.", "In a crystal of molecules, the gap in r²SCAN+rVV10 was typically 35 to 45% narrower than by G₀W₀ in our tests."], "caution": "Some of these results are doubtful; see the notes after them.", "structure": {"cell": {"a": 7.265, "b": 5.579, "c": 15.814, "beta": 102.31}, "sites": [["C", "2a", 0.0917, -0.026, 0.0935], ["C", "2a", 0.1594, 0.0118, 0.1907], ["C", "2a", 0.1716, 0.7083, 0.5574], ["C", "2a", 0.2047, 0.7937, 0.4057], ["C", "2a", 0.1893, 0.7706, 0.6436], ["C", "2a", 0.2521, 0.2545, 0.2088], ["C", "2a", 0.2344, 0.8603, 0.4993], ["C", "2a", 0.255, 0, 0.0474], ["C", "2a", 0.2724, 0.9889, 0.6721], ["C", "2a", 0.3186, 0.0778, 0.5299], ["C", "2a", 0.3384, 0.1428, 0.6161], ["C", "2a", 0.3513, 0.2434, 0.0669], ["C", "2a", 0.4141, 0.2812, 0.1638], ["H", "2a", 0.0187, 0.6054, 0.9316], ["H", "2a", 0.0268, 0.7967, 0.0819], ["H", "2a", 0.0418, 0.9996, 0.2233], ["H", "2a", 0.0541, 0.7939, 0.3759], ["H", "2a", 0.1065, 0.5394, 0.534], ["H", "2a", 0.1501, 0.3993, 0.1898], ["H", "2a", 0.1408, 0.6524, 0.6886], ["H", "2a", 0.2625, 0.8732, 0.2173], ["H", "2a", 0.2074, -0.0211, 0.9775], ["H", "2a", 0.2557, 0.6131, 0.397], ["H", "2a", 0.2737, 0.9202, 0.3703], ["H", "2a", 0.2536, 0.3877, 0.0403], ["H", "2a", 0.3678, 0.1978, 0.4853], ["H", "2a", 0.3578, 0.8579, 0.0697], ["H", "2a", 0.403, 0.3119, 0.6396], ["H", "2a", 0.4741, 0.2587, 0.0376], ["H", "2a", 0.5272, 0.1569, 0.1916], ["O", "2a", 0.1885, 0.9109, 0.8216], ["O", "2a", 0.2773, 0.3247, 0.7875], ["O", "2a", 0.4842, 0.5284, 0.1787], ["S", "2a", 0.2992, 0.0701, 0.7812], ["F", "2a", 0.322, 0.28, 0.2989]], "relaxed_in": "r²SCAN+rVV10", "starting_structure": "a measured one from the Crystallography Open Database"}, "values": {"sites": {"C1": {"Vzz_1e21_V_per_m2": 0.53, "asymmetry": 0.9}, "C2": {"Vzz_1e21_V_per_m2": -0.75, "asymmetry": 0.85}, "C3": {"Vzz_1e21_V_per_m2": 2.75, "asymmetry": 0.07}, "C4": {"Vzz_1e21_V_per_m2": 0.84, "asymmetry": 0.63}, "C5": {"Vzz_1e21_V_per_m2": 3.32, "asymmetry": 0.23}, "C6": {"Vzz_1e21_V_per_m2": 5.72, "asymmetry": 0.11}, "C7": {"Vzz_1e21_V_per_m2": 3.56, "asymmetry": 0.17}, "C8": {"Vzz_1e21_V_per_m2": 0.77, "asymmetry": 0.94}, "C9": {"Vzz_1e21_V_per_m2": -2.11, "asymmetry": 0.25}, "C10": {"Vzz_1e21_V_per_m2": 2.68, "asymmetry": 0.11}, "C11": {"Vzz_1e21_V_per_m2": 3.11, "asymmetry": 0.16}, "C12": {"Vzz_1e21_V_per_m2": 0.81, "asymmetry": 0.61}, "C13": {"Vzz_1e21_V_per_m2": 5.46, "asymmetry": 0.07}, "H1": {"Vzz_1e21_V_per_m2": 2.71, "asymmetry": 0.01, "isotope": "2H", "quadrupole_coupling_size_MHz": 0.187, "highest_NQR_line_MHz": 0.141}, "H2": {"Vzz_1e21_V_per_m2": 2.76, "asymmetry": 0.02, "isotope": "2H", "quadrupole_coupling_size_MHz": 0.191, "highest_NQR_line_MHz": 0.144}, "H3": {"Vzz_1e21_V_per_m2": 2.77, "asymmetry": 0.02, "isotope": "2H", "quadrupole_coupling_size_MHz": 0.192, "highest_NQR_line_MHz": 0.145}, "H4": {"Vzz_1e21_V_per_m2": 2.77, "asymmetry": 0.03, "isotope": "2H", "quadrupole_coupling_size_MHz": 0.191, "highest_NQR_line_MHz": 0.145}, "H5": {"Vzz_1e21_V_per_m2": 2.85, "asymmetry": 0.07, "isotope": "2H", "quadrupole_coupling_size_MHz": 0.197, "highest_NQR_line_MHz": 0.151}, "H6": {"Vzz_1e21_V_per_m2": 2.59, "asymmetry": 0.09, "isotope": "2H", "quadrupole_coupling_size_MHz": 0.179, "highest_NQR_line_MHz": 0.138}, "H7": {"Vzz_1e21_V_per_m2": 2.84, "asymmetry": 0.06, "isotope": "2H", "quadrupole_coupling_size_MHz": 0.196, "highest_NQR_line_MHz": 0.15}, "H8": {"Vzz_1e21_V_per_m2": 2.68, "asymmetry": 0.02, "isotope": "2H", "quadrupole_coupling_size_MHz": 0.185, "highest_NQR_line_MHz": 0.14}, "H9": {"Vzz_1e21_V_per_m2": 2.7, "asymmetry": 0.02, "isotope": "2H", "quadrupole_coupling_size_MHz": 0.187, "highest_NQR_line_MHz": 0.141}, "H10": {"Vzz_1e21_V_per_m2": 2.76, "asymmetry": 0.03, "isotope": "2H", "quadrupole_coupling_size_MHz": 0.191, "highest_NQR_line_MHz": 0.145}, "H11": {"Vzz_1e21_V_per_m2": 2.79, "asymmetry": 0.04, "isotope": "2H", "quadrupole_coupling_size_MHz": 0.193, "highest_NQR_line_MHz": 0.146}, "H12": {"Vzz_1e21_V_per_m2": 2.7, "asymmetry": 0.02, "isotope": "2H", "quadrupole_coupling_size_MHz": 0.187, "highest_NQR_line_MHz": 0.141}, "H13": {"Vzz_1e21_V_per_m2": 2.83, "asymmetry": 0.07, "isotope": "2H", "quadrupole_coupling_size_MHz": 0.195, "highest_NQR_line_MHz": 0.15}, "H14": {"Vzz_1e21_V_per_m2": 2.69, "asymmetry": 0.02, "isotope": "2H", "quadrupole_coupling_size_MHz": 0.186, "highest_NQR_line_MHz": 0.14}, "H15": {"Vzz_1e21_V_per_m2": 2.84, "asymmetry": 0.06, "isotope": "2H", "quadrupole_coupling_size_MHz": 0.197, "highest_NQR_line_MHz": 0.15}, "H16": {"Vzz_1e21_V_per_m2": 2.75, "asymmetry": 0.02, "isotope": "2H", "quadrupole_coupling_size_MHz": 0.19, "highest_NQR_line_MHz": 0.144}, "H17": {"Vzz_1e21_V_per_m2": 2.52, "asymmetry": 0.11, "isotope": "2H", "quadrupole_coupling_size_MHz": 0.174, "highest_NQR_line_MHz": 0.135}, "O1": {"Vzz_1e21_V_per_m2": 11.2, "asymmetry": 0.13, "Vzz_axis": "towards a neighbouring S", "isotope": "17O", "quadrupole_coupling_size_MHz": 6.95, "highest_NQR_line_MHz": 2.08}, "O2": {"Vzz_1e21_V_per_m2": 11.7, "asymmetry": 0.06, "Vzz_axis": "towards a neighbouring S", "isotope": "17O", "quadrupole_coupling_size_MHz": 7.23, "highest_NQR_line_MHz": 2.17}, "O3": {"Vzz_1e21_V_per_m2": 16.3, "asymmetry": 0.82, "Vzz_axis": "at 33° to its shortest bond (to C)", "isotope": "17O", "quadrupole_coupling_size_MHz": 10.1, "highest_NQR_line_MHz": 2.75}, "S": {"Vzz_1e21_V_per_m2": 7.18, "asymmetry": 0.04, "isotope": "33S", "quadrupole_coupling_size_MHz": 12.1, "highest_NQR_line_MHz": 6.03}, "F": {"Vzz_1e21_V_per_m2": 27.6, "asymmetry": 0.01}}}, "ground_state": {"method": "r²SCAN+rVV10", "program": "dft", "energy_above_hull_meV_per_atom": 165, "magnetic_order": "none"}, "notes_on_the_results": {"notes": ["By Löwdin's projections, O1's p orbital along the axis of Vzz holds 1.46 electrons, and the two across it 1.74 each on average; O2's p orbital along the axis of Vzz holds 1.45 electrons, and the two across it 1.75 each on average; O3's p orbital along the axis of Vzz holds 1.31 electrons, and the two across it 1.76 each on average. These counts move charge from anions to cations, so they compare only between sites with like neighbours, and to about 0.03 electron. In our tests such counts followed large changes of a gradient, but not always those of about 10%.", "Where the asymmetry is near 1, Vzz's sign and axis say little.", "The remaining notes are on the crystal's structure and ground state.", "The crystal's relaxation moved far from the starting structure.", "Its volume ends 8% smaller than in the measured structure from which it began. The calculation leaves out thermal and zero-point expansion."]}, "run_times": {"this_property": ["r²SCAN+rVV10 single point with electric field gradients (70 atoms, 72 k-points): 25 s on 16 vCPUs (AMD EPYC).", "r²SCAN+rVV10 single point (70 atoms, 72 k-points): 58 s on 16 vCPUs (Intel Xeon).", "Together these used 22 vCPU-minutes."]}}